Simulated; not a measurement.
{"material": "In(101) on C(0001) (graphite structure)", "family": "metal films on covalent crystals", "design": {"metal": "In(101)", "substrate": "graphite(0001)"}, "interface": "In(101) on C(0001) (graphite structure)", "metal_structure": "body-centred tetragonal", "model": "A clean film on a clean face, at 0 K. It is strained to a common cell with at least six of its atoms to a layer, and never to a smaller one or a multiple of that, even where the two lattices match, so it usually meets the face at many different sites. The work of adhesion is the work to part them, or twice the metal's surface energy if that is less. The contact angle follows from it by the Young–Dupré equation.", "method": "r²SCAN+rVV10 with PAW at 450 eV, in the DFT code. The learned potential PET-MAD searched for the face's reconstruction and the film's placing, and DFT relaxed the lowest that it found, with the ceramic's lower half held and the film's outer layers rigid. There is no dipole correction. The ceramic's surface energy is for a slab 50 Å thick, with four times the layers of the one under the film and all its atoms free, by r²SCAN+rVV10, with its own PAW datasets and a smooth cutoff centred on 450 eV, with a dipole correction and 0.05 eV of smearing. A slab half as thick gives the same within 1%. Each material's crystal, the ceramic's surface energy, the metal's and an insulator's band edges were calculated once beforehand, and aren't among this design's timed runs. The crystals and edges are from the DFT code, and a surface energy whose method isn't given above is from the DFT code.", "check_against_measurements": {"summary": "This method failed its check. The work of adhesion was compared with published wetting, mostly read at second hand. Nearly all is of liquid drops, whose works were divided by 0.78, the median ratio of the liquids' measured tensions to the calculated surface energies. On 27 pairs, changes were 0.65 J/m² off, where 0.45 was allowed and predicting none gives 0.61, and the values were 0.7 J/m² too high on average, perhaps because the measured faces were oxidised. Changes of metal on one crystal were 0.44 off, against 0.70, and changes of crystal 0.92, against 0.36. The angle was not scored, and the height and the barrier are unchecked. Only six of the listed crystals were compared, and no film of Sb, Bi or a compound.", "properties": {}}, "caution": "Some of these results are doubtful; see the notes after them.", "work_of_adhesion_J_per_m2": 0.36, "work_to_part_J_per_m2": 0.36, "work_to_part_before_sides_relax_J_per_m2": 0.37, "work_to_part_by_PET_MAD_J_per_m2": 0.01, "given_back_as_sides_relax_J_per_m2": {"film": 0.0, "ceramic": 0.0}, "contact_angle_degrees": 107, "metal_surface_energy_J_per_m2": 0.52, "ceramic_surface_energy_mean_of_both_faces_J_per_m2": 0.22, "first_layer_above_highest_ceramic_atom_angstrom": 3.65, "first_layer_to_nearest_ceramic_atom": {"In–C": {"least_angstrom": 3.68, "mean_angstrom": 3.72, "film_atoms": 7, "film_atoms_near_the_least": 7, "near_means_within_angstrom": 0.35}}, "in_the_top_angstrom_of_a_cell_of_the_bare_face": "2 C", "area_angstrom2": 67.9, "film_principal_strains": [0.0364, -0.0153], "angle_as_laid_between_film_shortest_in_plane_bond_and_face_shortest_repeat_degrees": 5.2, "k_mesh": [3, 3, 1], "structure_relaxed_by_PET_MAD": {"cell_angstrom": [[-8.593, 2.126, 0.0], [2.455, -8.505, 0.0], [0.0, 0.0, 34.851]], "elements": ["C", "C", "C", "C", "C", "C", "C", "C", "C", "C", "C", "C", "C", "C", "C", "C", "C", "C", "C", "C", "C", "C", "C", "C", "C", "C", "C", "C", "C", "C", "C", "C", "C", "C", "C", "C", "C", "C", "C", "C", "C", "C", "C", "C", "C", "C", "C", "C", "C", "C", "C", "C", "C", "C", "C", "C", "C", "C", "C", "C", "C", "C", "C", "C", "C", "C", "C", "C", "C", "C", "C", "C", "C", "C", "C", "C", "C", "C", "C", "C", "C", "C", "C", "C", "C", "C", "C", "C", "C", "C", "C", "C", "C", "C", "C", "C", "C", "C", "C", "C", "C", "C", "C", "C", "In", "In", "In", "In", "In", "In", "In", "In", "In", "In", "In", "In", "In", "In", "In", "In", "In", "In", "In", "In", "In", "In", "In", "In", "In", "In", "In", "In"], "positions_angstrom": [[-3.719, -6.396, 5.5], [-4.947, -4.269, 5.5], [-6.174, -2.143, 5.5], [-7.402, -0.017, 5.5], [-1.264, -6.396, 5.5], [-2.492, -4.269, 5.5], [-3.719, -2.143, 5.5], [-4.947, -0.017, 5.5], [1.191, -6.396, 5.5], [-0.037, -4.269, 5.5], [-1.264, -2.143, 5.5], [-2.492, -0.017, 5.5], [-0.037, -0.017, 5.5], [-2.492, -5.687, 5.5], [-3.719, -3.561, 5.5], [-4.947, -1.434, 5.5], [-6.174, 0.692, 5.5], [-0.037, -5.687, 5.5], [-1.264, -3.561, 5.5], [-2.492, -1.434, 5.5], [-3.719, 0.692, 5.5], [-6.174, -3.561, 5.5], [-7.402, -1.434, 5.5], [-0.037, -1.434, 5.5], [1.191, -7.813, 5.5], [-4.947, -5.687, 5.5], [-3.683, -6.378, 9.065], [-4.91, -4.252, 9.065], [-6.138, -2.126, 9.065], [-7.365, 0.0, 9.065], [-1.228, -6.378, 9.065], [-2.455, -4.252, 9.065], [-3.683, -2.126, 9.065], [-4.91, 0.0, 9.065], [1.228, -6.378, 9.065], [0.0, -4.252, 9.065], [-1.228, -2.126, 9.065], [-2.455, 0.0, 9.065], [0.0, 0.0, 9.065], [-3.683, -4.961, 9.065], [-4.91, -2.835, 9.065], [-6.138, -0.709, 9.065], [-7.365, 1.418, 9.065], [-1.228, -4.961, 9.065], [-2.455, -2.835, 9.065], [-3.683, -0.709, 9.065], [-2.455, -7.087, 9.065], [1.228, -4.961, 9.065], [0.0, -2.835, 9.065], [-1.228, -0.709, 9.065], [-0.0, -7.087, 9.065], [-6.138, -4.961, 9.065], [-3.659, -6.423, 12.753], [-4.887, -4.296, 12.751], [-6.114, -2.17, 12.75], [-7.342, -0.044, 12.752], [-1.204, -6.423, 12.751], [-2.432, -4.296, 12.752], [-3.659, -2.17, 12.752], [-4.887, -0.044, 12.752], [1.251, -6.423, 12.751], [0.024, -4.296, 12.751], [-1.204, -2.17, 12.752], [-2.432, -0.044, 12.751], [0.024, -0.044, 12.751], [-2.432, -5.714, 12.754], [-3.659, -3.588, 12.753], [-4.887, -1.462, 12.752], [-6.114, 0.665, 12.752], [0.024, -5.714, 12.751], [-1.204, -3.588, 12.753], [-2.432, -1.462, 12.753], [-3.659, 0.665, 12.753], [-6.114, -3.588, 12.751], [-7.342, -1.462, 12.751], [0.024, -1.462, 12.752], [1.251, -7.84, 12.751], [-4.887, -5.714, 12.752], [-3.639, -6.444, 16.441], [-4.867, -4.317, 16.443], [-6.095, -2.191, 16.446], [-7.322, -0.065, 16.447], [-1.184, -6.444, 16.449], [-2.412, -4.318, 16.442], [-3.639, -2.191, 16.442], [-4.867, -0.065, 16.443], [1.271, -6.444, 16.449], [0.043, -4.318, 16.448], [-1.184, -2.191, 16.446], [-2.412, -0.066, 16.449], [-6.094, -6.444, 16.448], [-3.64, -5.026, 16.441], [-4.867, -2.9, 16.442], [-6.095, -0.774, 16.444], [-7.322, 1.352, 16.446], [-1.185, -5.027, 16.446], [-2.412, -2.9, 16.44], [-3.64, -0.774, 16.444], [-2.412, -7.153, 16.443], [1.271, -5.026, 16.447], [0.043, -2.9, 16.447], [-1.184, -0.774, 16.449], [0.043, -7.153, 16.45], [-6.094, -5.026, 16.447], [-5.892, -3.41, 21.376], [-9.222, -3.723, 21.359], [-7.292, -6.454, 21.36], [-5.364, -9.183, 21.358], [-3.965, -6.142, 21.394], [-10.623, -6.756, 21.39], [-11.151, -0.987, 21.4], [-4.147, -4.168, 24.078], [-7.474, -4.479, 24.062], [-5.55, -7.213, 24.067], [-3.62, -9.939, 24.069], [-10.803, -4.774, 24.071], [-8.873, -7.51, 24.073], [-9.394, -1.748, 24.067], [-4.32, -2.255, 26.652], [-7.652, -2.559, 26.652], [-5.723, -5.292, 26.652], [-3.794, -8.026, 26.652], [-10.984, -2.863, 26.652], [-9.055, -5.596, 26.652], [-7.126, -8.33, 26.652], [-5.881, -3.556, 29.351], [-9.213, -3.859, 29.351], [-7.284, -6.593, 29.351], [-5.355, -9.327, 29.351], [-3.952, -6.289, 29.351], [-10.616, -6.897, 29.351], [-11.142, -1.126, 29.351]]}, "structure_relaxed_by_DFT": {"cell_angstrom": [[-8.593, 2.126, 0.0], [2.455, -8.505, 0.0], [0.0, 0.0, 34.851]], "elements": ["C", "C", "C", "C", "C", "C", "C", "C", "C", "C", "C", "C", "C", "C", "C", "C", "C", "C", "C", "C", "C", "C", "C", "C", "C", "C", "C", "C", "C", "C", "C", "C", "C", "C", "C", "C", "C", "C", "C", "C", "C", "C", "C", "C", "C", "C", "C", "C", "C", "C", "C", "C", "C", "C", "C", "C", "C", "C", "C", "C", "C", "C", "C", "C", "C", "C", "C", "C", "C", "C", "C", "C", "C", "C", "C", "C", "C", "C", "C", "C", "C", "C", "C", "C", "C", "C", "C", "C", "C", "C", "C", "C", "C", "C", "C", "C", "C", "C", "C", "C", "C", "C", "C", "C", "In", "In", "In", "In", "In", "In", "In", "In", "In", "In", "In", "In", "In", "In", "In", "In", "In", "In", "In", "In", "In", "In", "In", "In", "In", "In", "In", "In"], "positions_angstrom": [[-3.719, -6.396, 5.5], [-4.947, -4.269, 5.5], [-6.174, -2.143, 5.5], [-7.402, -0.017, 5.5], [-1.264, -6.396, 5.5], [-2.492, -4.269, 5.5], [-3.719, -2.143, 5.5], [-4.947, -0.017, 5.5], [1.191, -6.396, 5.5], [-0.037, -4.269, 5.5], [-1.264, -2.143, 5.5], [-2.492, -0.017, 5.5], [-0.037, -0.017, 5.5], [-2.492, -5.687, 5.5], [-3.719, -3.561, 5.5], [-4.947, -1.434, 5.5], [-6.174, 0.692, 5.5], [-0.037, -5.687, 5.5], [-1.264, -3.561, 5.5], [-2.492, -1.434, 5.5], [-3.719, 0.692, 5.5], [-6.174, -3.561, 5.5], [-7.402, -1.434, 5.5], [-0.037, -1.434, 5.5], [1.191, -7.813, 5.5], [-4.947, -5.687, 5.5], [-3.683, -6.378, 9.065], [-4.91, -4.252, 9.065], [-6.138, -2.126, 9.065], [-7.365, 0.0, 9.065], [-1.228, -6.378, 9.065], [-2.455, -4.252, 9.065], [-3.683, -2.126, 9.065], [-4.91, 0.0, 9.065], [1.228, -6.378, 9.065], [0.0, -4.252, 9.065], [-1.228, -2.126, 9.065], [-2.455, 0.0, 9.065], [0.0, 0.0, 9.065], [-3.683, -4.961, 9.065], [-4.91, -2.835, 9.065], [-6.138, -0.709, 9.065], [-7.365, 1.418, 9.065], [-1.228, -4.961, 9.065], [-2.455, -2.835, 9.065], [-3.683, -0.709, 9.065], [-2.455, -7.087, 9.065], [1.228, -4.961, 9.065], [0.0, -2.835, 9.065], [-1.228, -0.709, 9.065], [0.0, -7.087, 9.065], [-6.138, -4.961, 9.065], [-3.66, -6.411, 12.498], [-4.888, -4.285, 12.498], [-6.115, -2.159, 12.498], [-7.343, -0.033, 12.498], [-1.205, -6.411, 12.498], [-2.433, -4.285, 12.498], [-3.66, -2.159, 12.498], [-4.888, -0.033, 12.498], [1.25, -6.411, 12.498], [0.022, -4.285, 12.498], [-1.205, -2.159, 12.498], [-2.433, -0.033, 12.498], [0.022, -0.033, 12.498], [-2.433, -5.703, 12.498], [-3.66, -3.576, 12.498], [-4.888, -1.45, 12.498], [-6.115, 0.676, 12.498], [0.022, -5.703, 12.498], [-1.205, -3.576, 12.498], [-2.433, -1.45, 12.498], [-3.66, 0.676, 12.498], [-6.115, -3.576, 12.498], [-7.343, -1.45, 12.498], [0.022, -1.45, 12.498], [1.25, -7.829, 12.498], [-4.888, -5.703, 12.498], [-3.657, -6.433, 15.917], [-4.885, -4.307, 15.919], [-6.112, -2.181, 15.92], [-7.34, -0.055, 15.917], [-1.202, -6.434, 15.919], [-2.43, -4.307, 15.915], [-3.657, -2.181, 15.915], [-4.885, -0.055, 15.916], [1.253, -6.433, 15.922], [0.025, -4.307, 15.918], [-1.202, -2.181, 15.914], [-2.43, -0.055, 15.918], [-6.112, -6.433, 15.919], [-3.657, -5.016, 15.917], [-4.885, -2.889, 15.919], [-6.113, -0.763, 15.918], [-7.34, 1.363, 15.918], [-1.202, -5.016, 15.918], [-2.43, -2.89, 15.914], [-3.657, -0.764, 15.917], [-2.43, -7.142, 15.917], [1.253, -5.016, 15.921], [0.025, -2.89, 15.917], [-1.202, -0.764, 15.918], [0.026, -7.142, 15.92], [-6.112, -5.016, 15.921], [-5.871, -3.428, 19.556], [-9.203, -3.737, 19.564], [-7.272, -6.469, 19.564], [-5.344, -9.201, 19.583], [-3.94, -6.163, 19.576], [-10.606, -6.772, 19.578], [-11.131, -1.001, 19.588], [-4.131, -4.17, 22.253], [-7.457, -4.475, 22.25], [-5.53, -7.207, 22.252], [-3.6, -9.945, 22.254], [-10.789, -4.778, 22.253], [-8.859, -7.511, 22.253], [-9.386, -1.745, 22.254], [-4.304, -2.236, 24.793], [-7.636, -2.54, 24.793], [-5.706, -5.274, 24.793], [-3.778, -8.008, 24.793], [-10.967, -2.844, 24.793], [-9.038, -5.578, 24.793], [-7.109, -8.311, 24.793], [-5.865, -3.537, 27.492], [-9.197, -3.841, 27.492], [-7.268, -6.574, 27.492], [-5.339, -9.308, 27.492], [-3.936, -6.271, 27.492], [-10.6, -6.878, 27.492], [-11.126, -1.107, 27.492]]}, "notes_on_the_results": {"warnings": ["The film lies on a thinner slab than the surface energy is for, and wasn't tried on a thicker one.", "PET-MAD has no long-range dispersion, and widens the gaps between this crystal's layers. The lowest is held 6% too wide. DFT may have stopped before the upper ones closed, so a rise of the whole top layer isn't the film's doing, and the work to part may be a little low.", "The film lies far from the ceramic, and its relaxation tested each atom's force but not the net pull on the film. So it may lie a little high, which would make the work to part a little low."]}, "run_times": ["search of a film's placings with PET-MAD (132 atoms): 121 s on 16 vCPUs (Intel Xeon).", "r²SCAN+rVV10 relaxation of a slab, 5 runs (28 to 132 atoms): 35 to 717 s each on 16 vCPUs (AMD EPYC)."]}